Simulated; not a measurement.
{"formula": "ZrCr2Al4", "space_group": "I4/mmm", "property": "magnetic ground state among collinear orders", "method": {"name": "r²SCAN", "program": "dft", "known_error": "On metals of V to Ni other than oxides and halides in our tests, it told rightly whether a magnet has a net moment or is an antiferromagnet in 82 of 96, made strong magnets' net moments 14% too large on average, and gave moments to 13 of 22 that have no magnetic order. Its competing phases and elements may have used any of our builds. Put on one zero, their energies agreed within 0.13 meV per atom in nine of ten, but about one magnetic run in fifty ended in another state."}, "notes": ["The moments are spins alone, and a site's is that within a sphere whose radius is about 0.4 of its atom's shortest bond.", "r²SCAN puts the magnetic metals Cr, Fe and Co too low in energy beside many of their compounds, so one that has been made can seem unstable, most of all where that element is among its competing phases.", "Plain r²SCAN's moments in the antiferromagnetic metals that we tested were about right where the measured ones are large, but 1 to 2 μB too high where those are about 2 μB or less. Plain r²SCAN also gives moments, small or large, to many metals that have no magnetic order."], "caution": "Some of these results are doubtful; see the notes after them.", "structure": {"cell": {"a": 6.594, "c": 5.106}, "sites": [["Zr", "2a", 0, 0, 0], ["Cr", "4d", 0, 0.5, 0.25], ["Al", "8h", 0.3046, 0.3046, 0]], "relaxed_in": "r²SCAN", "starting_structure": "a calculated one from the Alexandria database"}, "values": {"magnetic_order": "antiferromagnetic", "kind_of_order_is_decided_in_this_method": true, "net_moment_μB_per_formula_unit": 0.0, "site_moments_μB": {"Cr": [2.79, -2.79]}, "list_of_orders": [{"order": "the ground state's order (spins opposed in all of the Cr–Cr pairs at 2.55 Å and none at 4.66 Å)", "energy_meV_per_magnetic_atom": -434}, {"order": "spins opposed in all of the Cr–Cr pairs at 2.55 Å and all at 4.66 Å", "energy_meV_per_magnetic_atom": -396}, {"order": "spins opposed in all of the Cr–Cr pairs at 2.55 Å and half at 4.66 Å", "energy_meV_per_magnetic_atom": -338}, {"order": "spins opposed in half of the Cr–Cr pairs at 2.55 Å and half at 4.66 Å", "energy_meV_per_magnetic_atom": -183}, {"order": "parallel spins", "energy_meV_per_magnetic_atom": 0}]}, "ground_state": {"method": "r²SCAN", "program": "dft", "energy_above_hull_meV_per_atom": 68}, "notes_on_the_results": {"notes": ["By their coarse meshes of k-points, the list's energies can be several meV off.", "Spins are opposed in all of the Cr–Cr pairs at 2.55 Å. The spins form alternating (001) layers, 2.6 Å apart.", "This is the lowest state found from 26 collinear starts. The list's distances and energies, per Cr, are from rougher runs with fewer k-points, on one structure close to the final one. With the two compared states relaxed and with the full k-points, this state lies 345 meV per Cr below parallel spins. The list leaves out further states, from −38 up."]}}